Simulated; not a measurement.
{"formula": "ZnTe", "space_group": "F-43m", "property": "point defect", "of": {"defect": "interstitial Te"}, "method": {"name": "r²SCAN+rVV10 supercell at one k-point, searched from several starting structures in PBEsol, corrected for its size, and set against HSE06's band edges, with the energies of the states that are stable or nearly so from a larger supercell of 128 atoms", "program": "VASP 6.6.1, with our DFT code for the band edges and the permittivity, and pydefect 0.10.1 for the correction", "known_error": "This sort of defect wasn't checked systematically, but donors' levels deeper than 0.1 eV were 0.4 eV from measured ones on average, and anion vacancies' 0.6 eV; formation energies were 0.5 eV off for Schottky and Frenkel pairs, nearly all in halides, and a like calculation of neutral oxygen vacancies was 0.8 eV off; those tests had no larger supercell."}, "notes": ["Charges from +2 to −2 were calculated, in a supercell of 54 atoms whose images lie 12.9 Å apart. There, at one mean-value k-point, away from Γ, VASP relaxed 19 defect structures with PBEsol, and then, with r²SCAN+rVV10, the best at each charge that the defect held. A relaxation stops, often at its first step in the second functional, once it is predicted to gain under 4 meV more in the first or 8 meV in the second, and that gain is counted. One that runs out of steps may have up to 50 meV left. The size correction (after Kumagai and Oba) uses a static permittivity of 10.3.", "Each charge's spin was chosen in PBEsol, at a k-point that splits degenerate levels, so a higher one may be the true one. Only the nearest neighbours are listed, so longer bonds may be left out.", "The remaining notes are on the crystal's structure and ground state.", "The gap in r²SCAN+rVV10 is typically 20 to 30% too narrow, by our tests.", "With spin–orbit coupling a gap in r²SCAN+rVV10 is usually too narrow, so it needn't be nearer the real one than the gap without."], "caution": "Some of these results are doubtful; see the notes after them.", "values": {"host_band_gap_eV": 2.32, "stable_charges": [1, 0], "transition_levels": [{"charges": "+1/0", "above_valence_band_eV": 0.35, "below_conduction_band_eV": 1.97}], "formation_energy_with_fermi_level_at_valence_band_top_eV": {"+2": 2.52, "+1": 2.41, "0": 2.76, "-1": 5.79, "-2": 8.27}, "formation_energy_with_fermi_level_in_mid_gap_eV": 2.76, "growth_for_these_energies": {"favours_the_defect": "most", "chemical_potentials_from_elements_at_0_K_eV": {"Te": 0.0}, "in_equilibrium_with": ["elemental Te"]}, "opposite_growth": {"chemical_potentials_from_elements_at_0_K_eV": {"Te": -1.07}, "in_equilibrium_with": ["elemental Zn"], "adds_to_formation_energy_eV": 1.07}, "unpaired_electrons": {"+1": 1, "0": 0}, "capture_of_a_carrier": {"charge_before": 1, "captures": "electron", "zero_phonon_line_eV": 1.97, "relaxation_energy_eV": 0.15, "mean_phonon_energy_meV": 21, "huang_rhys_factor": 6.9, "classical_barrier_to_nonradiative_capture_eV": 5.67, "emission_peak_if_radiative_eV": 1.82, "emission_width_at_300_K_eV": 0.21}}, "structure": {"cell": {"a": 6.082}, "sites": [["Zn", "4a", 0, 0, 0], ["Te", "4c", 0.25, 0.25, 0.25]], "relaxed_in": "r²SCAN+rVV10", "starting_structure": "a measured one from the Crystallography Open Database"}, "ground_state": {"method": "r²SCAN+rVV10", "program": "our DFT code", "energy_above_hull_meV_per_atom": 0, "magnetic_order": "none"}, "notes_on_the_results": {"notes": ["Aligned by the mean electrostatic potential, HSE06's valence-band top lies 0.26 eV below r²SCAN+rVV10's, and its conduction-band bottom 0.22 eV above r²SCAN+rVV10's, whose gap is 1.84 eV with the supercell's settings. These values leave out spin–orbit coupling, which narrows the ground state's gap by 0.28 eV. Unless it is said below, a deep level stays put while those edges move, so its depth changes by that edge's shift.", "With r²SCAN+rVV10, VASP also relaxed the states that are stable or nearly so in a larger supercell, of 128 atoms whose images lie 17.2 Å apart, and corrected them likewise. That changed their energies by +0.07 eV at +2, +0.21 eV at +1 and +0.16 eV at 0. The results include those changes, while the structures, the relaxation that follows a capture and any other state's energy are the first cell's. Counting from the valence-band top, the first cell alone gave (+1/0) at 0.40 eV. A still larger cell might move the formation energy by up to as much again, either way.", "At a charge of 0, it has 3 Zn at 2.47 to 2.91 Å and 1 Te at 2.80 Å, and one Te atom has moved 1.3 Å away from it. At a charge of +1, with one unpaired electron and 64% of the atoms' spin on two Te, it has 3 Zn at 2.54 to 2.97 Å and 1 Te at 2.73 Å, and one Te atom has moved 1.4 Å away from it.", "At a charge of +2 it or the atoms near it can rearrange, but the best such structure that was found misses being stable by 0.11 eV where it comes nearest: it has 3 Te at 2.74 to 2.95 Å and 3 Zn at 2.87 to 2.99 Å, and one Zn atom has moved 0.8 Å away from it.", "At a charge of +1 the defect can capture an electron from the conduction-band bottom, which frees 1.97 eV. The atoms then move, by 3.3 amu^½ Å in mass-weighted distance, and give 0.15 eV to phonons, so the emission peaks at 1.82 eV. Of that relaxation, 0.06 eV is the correction for the cell's size, mostly for the ions' polarisation beyond it. The motion and its forces are only those within the cell. By the forces that set off that motion, the phonons' mean energy is 21 meV, and so the Huang–Rhys factor is 6.9. That makes the band 0.13 eV wide at half its height in the cold, and 0.21 eV at 300 K. The two states' parabolas cross 5.7 eV up, which is the classical barrier to capture without light. Any error in HSE06's gap passes into these energies. Stiff modes rule the phonons' mean energy, so the Huang–Rhys factor is a lower bound. In our tests in GaN, this method's emission peaks were 0.15 to 0.9 eV too low."]}, "run_times": {"this_property": ["Our DFT code, r²SCAN single point, 2 runs (2 atoms): 4 s (6×6×6 k-mesh) and 5 s (9×9×9 k-mesh) on 4 vCPUs (AMD EPYC).", "Our DFT code, r²SCAN single point with band energies, 3 runs (2 atoms): from 3 s (6×6×6 k-mesh, bands at 9 k-points) to 4 s (6×6×6 k-mesh, bands at 45 k-points) on 4 vCPUs (AMD EPYC), summing to 10 s.", "Our DFT code, HSE06 single point with band energies (2 atoms, 6×6×6 k-mesh, bands at 3 k-points): 14 s on 16 vCPUs (AMD EPYC).", "Our DFT code, r²SCAN DFPT Γ-point phonons, permittivity and Born charges with their ground state (2 atoms, 7×7×7 k-mesh, 7×7×7 k-mesh for the density and further k-points of its own for the field's response): 13 s on 4 vCPUs (AMD EPYC).", "pydefect, finite-size charge corrections, 20 runs: 2 to 3 s each on 4 vCPUs (AMD EPYC), summing to 53 s.", "Its runs, timed or not, include those on the perfect crystal, and any on an element, but not those behind its hull of competing phases."]}}